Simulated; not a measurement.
{"material": "amorphous B₆₅Al₁₉Si₁₀Mg₆ oxide", "family": "silicate glasses and oxynitrides", "design": {"base": "B", "second": "Mg", "second_percent": 6, "third": "Si", "third_percent": 10, "fourth": "Al", "fourth_percent": 19, "nitrogen": 0}, "nominal_atomic_percent": {"Al": 7.54, "B": 25.79, "Mg": 2.38, "O": 60.32, "Si": 3.97}, "method": "One cell of this glass, which learned potentials quenched from the melt and DFT then relaxed. One cell's values scatter about the glass's. Springs kept the hot anions from pairing. So fast a quench leaves more disorder than a real glass has, and the composition may really crystallise or unmix. VASP then calculated the cells in r²SCAN+rVV10 at one k-point, without spin. A learned potential proposes how the ions follow a strain or a field, and directions in which it slides are pinned. That can leave one cell's modulus a fifth too high. The moduli are Voigt's averages, an upper bound. Neighbours are counted within 1.32 times the cation's usual distance to its three nearest anions, and their means are over the cations. The mean bond length averages each kind of bond's median. The formation energy is from the elements' crystals and molecules, with no correction. The electrons' responses are plain r²SCAN's. The spectrum is of independent electrons on a finer mesh, with the empty bands raised by HSE06's shift. Tauc's line is fitted where α is 30,000 to 200,000 per cm, and no gap is given where it ends well below the cells' lowest transitions. The index is at 633 nm, from ε∞ in a finite field, with that spectrum's dispersion.", "check_against_measurements": {"summary": "Against measurements on dense films and bulk glasses of oxides and oxynitrides, this method's mean error, and its root-mean-square error in a change, were: density 1% low and 5% (45 cases); Young's modulus 18% low and 21% (29 cases); index 1% high and 3% (34 cases); dielectric constant κ 3% low and 37% (76 cases); Tauc gap 13% low and 23% (31 cases, and 1 with no value). Over amorphous materials of all sorts, they were 1% high and 2% for 50 bond lengths, and 1% high and 13% for 53 coordination numbers. No formation energy or thermal conductivity was compared.", "properties": {"density": {"bar": "met", "least_change_taken_as_resolved": "12%"}, "Young's modulus": {"bar": "missed, with an error in a change of 21% (23% among films), against a bar of 11% and 64% for predicting no change", "least_change_taken_as_resolved": "26%"}, "refractive index": {"bar": "missed, with an error in a change of 4.1% among films, against a bar of 3.5% and 19% for predicting no change", "least_change_taken_as_resolved": "7%"}, "dielectric constant κ": {"bar": "missed, with an error in a change of 37% (45% among films), against a bar of 15% and 90% for predicting no change", "least_change_taken_as_resolved": "57%"}, "Tauc gap": {"bar": "missed, with an error in a change of 23%, against a bar of 9% and 39% for predicting no change", "least_change_taken_as_resolved": "26%"}, "mean bond length": {"bar": "missed, with an error in a change of 2.7% among films, against a bar of 2% and 22% for predicting no change", "least_change_taken_as_resolved": "4%"}, "mean coordination number": {"bar": "missed, with an error in a change of 13% (15% among films), against a bar of 10% and 69% for predicting no change", "least_change_taken_as_resolved": "17%"}}}, "atoms_in_the_cell": {"Al": 8, "B": 26, "Mg": 2, "O": 61, "Si": 4}, "density_g_per_cm3": 2.077, "youngs_modulus_gpa": 39.706, "mean_coordination": 3.45, "mean_bond_length_angstrom": 1.543, "formation_energy_ev_per_atom": -2.71, "static_dielectric_constant": 4.164, "refractive_index": 1.489, "tauc_gap_ev": 7.366, "bulk_modulus_gpa": 26.871, "shear_modulus_gpa": 15.835, "electronic_dielectric_constant": 2.192, "hse06_gap_between_levels_at_gamma_ev": 6.57, "failures": [], "structure_from_the_learned_potential": {"cubic_cell_side_angstrom": 10.929, "positions_angstrom": {"Al": [[10.371, 0.778, 3.87], [6.23, 3.945, 3.684], [6.009, 7.355, 1.102], [0.241, 7.624, 6.193], [10.713, 4.919, 4.863], [0.467, 5.434, 8.797], [0.749, 7.922, 10.652], [0.196, 4.955, 1.875]], "B": [[5.852, 3.458, 9.296], [2.18, 5.331, 0.117], [5.125, 1.697, 2.757], [2.436, 9.639, 5.957], [0.374, 0.624, 1.586], [6.98, 4.824, 1.22], [4.308, 9.093, 10.606], [0.988, 9.198, 2.297], [8.152, 6.092, 5.157], [8.017, 2.389, 8.793], [7.666, 7.864, 3.582], [5.446, 8.67, 3.613], [8.173, 9.4, 8.397], [5.832, 5.906, 5.664], [9.306, 9.193, 4.892], [7.978, 0.513, 7.042], [7.895, 1.995, 4.933], [4.9, 2.01, 0.339], [0.628, 7.199, 3.464], [1.892, 9.073, 8.117], [3.797, 5.51, 7.076], [4.149, 10.583, 2.948], [4.766, 8.91, 5.885], [3.934, 5.197, 9.319], [1.672, 1.207, 5.643], [4.43, 9.34, 8.203]], "Mg": [[8.918, 6.334, 7.569], [9.191, 3.04, 2.444]], "O": [[0.609, 4.055, 6.022], [1.068, 8.493, 3.489], [3.582, 1.743, 0.093], [7.137, 6.26, 6.096], [5.96, 5.673, 1.447], [3.404, 10.107, 10.728], [8.307, 8.982, 3.908], [7.598, 4.844, 10.908], [7.158, 3.108, 4.9], [9.968, 7.885, 10.676], [8.376, 1.306, 8.078], [4.931, 2.91, 3.231], [9.206, 5.422, 5.652], [1.786, 4.75, 1.233], [1.245, 8.677, 9.162], [8.834, 2.756, 9.824], [7.656, 0.963, 5.829], [10.524, 4.203, 3.322], [6.433, 8.056, 2.817], [3.089, 0.114, 2.222], [3.18, 4.452, 6.507], [1.362, 8.738, 1.109], [1.243, 6.174, 10.304], [0.623, 6.577, 4.737], [3.445, 5.136, 10.573], [7.977, 10.066, 7.251], [5.005, 0.534, 3.527], [5.047, 4.49, 8.927], [0.155, 6.628, 2.362], [3.365, 5.972, 8.335], [5.638, 5.378, 4.464], [7.413, 7.829, 0.262], [0.403, 10.45, 2.464], [5.506, 1.462, 1.439], [7.388, 3.989, 2.25], [4.368, 9.236, 3.049], [2.317, 10.884, 5.565], [8.891, 1.806, 4.004], [6.905, 3.153, 8.472], [5.681, 2.693, 10.405], [4.841, 6.208, 6.555], [2.115, 2.022, 6.665], [1.386, 8.943, 6.746], [9.996, 10.317, 4.862], [1.227, 0.711, 0.53], [1.394, 4.007, 8.456], [0.769, 1.517, 4.724], [4.585, 8.171, 0.597], [5.699, 8.59, 4.935], [8.283, 7.975, 8.531], [5.231, 9.26, 7.104], [9.634, 5.178, 9.192], [8.06, 6.598, 3.879], [9.579, 8.18, 5.781], [3.109, 9.698, 8.024], [4.979, 9.033, 9.386], [3.446, 8.814, 5.56], [0.043, 6.592, 7.552], [9.97, 4.2, 0.779], [10.442, 1.512, 2.095], [8.341, 9.891, 9.674]], "Si": [[9.029, 4.261, 10.405], [1.812, 3.605, 6.941], [2.823, 0.411, 0.644], [8.533, 8.325, 10.214]]}}, "structure_relaxed_by_dft": {"cubic_cell_side_angstrom": 10.931, "positions_angstrom": {"Al": [[10.379, 0.795, 3.88], [6.221, 3.955, 3.69], [6.001, 7.35, 1.102], [0.238, 7.616, 6.199], [10.723, 4.907, 4.873], [0.464, 5.436, 8.804], [0.749, 7.908, 10.668], [0.211, 4.929, 1.881]], "B": [[5.857, 3.487, 9.292], [2.188, 5.315, 0.115], [5.11, 1.718, 2.756], [2.425, 9.628, 5.958], [0.37, 0.636, 1.588], [6.979, 4.819, 1.226], [4.302, 9.08, 10.613], [0.981, 9.209, 2.31], [8.163, 6.094, 5.15], [8.02, 2.381, 8.793], [7.675, 7.868, 3.566], [5.451, 8.668, 3.602], [8.171, 9.384, 8.39], [5.835, 5.936, 5.659], [9.311, 9.206, 4.889], [7.977, 0.502, 7.039], [7.888, 1.998, 4.94], [4.883, 2.025, 0.32], [0.645, 7.19, 3.471], [1.898, 9.048, 8.131], [3.803, 5.541, 7.078], [4.147, 10.596, 2.94], [4.77, 8.901, 5.882], [3.955, 5.24, 9.321], [1.675, 1.216, 5.65], [4.441, 9.329, 8.209]], "Mg": [[8.917, 6.314, 7.566], [9.186, 3.046, 2.459]], "O": [[0.622, 4.06, 6.039], [1.061, 8.497, 3.503], [3.571, 1.731, 0.055], [7.148, 6.274, 6.093], [5.957, 5.67, 1.451], [3.393, 10.094, 10.729], [8.312, 8.989, 3.898], [7.598, 4.834, 10.912], [7.141, 3.11, 4.903], [9.967, 7.867, 10.682], [8.374, 1.295, 8.079], [4.918, 2.937, 3.224], [9.213, 5.413, 5.649], [1.789, 4.703, 1.214], [1.248, 8.652, 9.176], [8.836, 2.751, 9.829], [7.646, 0.96, 5.83], [10.532, 4.197, 3.331], [6.441, 8.055, 2.802], [3.087, 0.12, 2.206], [3.192, 4.469, 6.524], [1.344, 8.747, 1.118], [1.242, 6.164, 10.314], [0.625, 6.57, 4.746], [3.462, 5.157, 10.576], [7.97, 10.052, 7.245], [4.992, 0.554, 3.525], [5.078, 4.547, 8.922], [0.2, 6.606, 2.362], [3.372, 6.009, 8.338], [5.65, 5.397, 4.462], [7.401, 7.821, 0.256], [0.399, 10.466, 2.478], [5.478, 1.487, 1.432], [7.388, 3.985, 2.26], [4.384, 9.253, 3.037], [2.289, 10.88, 5.593], [8.902, 1.824, 4.024], [6.908, 3.151, 8.475], [5.655, 2.734, 10.402], [4.839, 6.25, 6.546], [2.129, 2.031, 6.673], [1.393, 8.914, 6.75], [9.989, 10.339, 4.863], [1.216, 0.71, 0.523], [1.41, 4.017, 8.473], [0.781, 1.533, 4.719], [4.57, 8.149, 0.6], [5.699, 8.567, 4.925], [8.28, 7.95, 8.532], [5.237, 9.258, 7.101], [9.638, 5.169, 9.198], [8.078, 6.607, 3.875], [9.589, 8.186, 5.774], [3.114, 9.675, 8.033], [4.988, 9.025, 9.396], [3.448, 8.822, 5.552], [0.036, 6.578, 7.551], [9.966, 4.2, 0.792], [10.442, 1.53, 2.098], [8.351, 9.873, 9.671]], "Si": [[9.033, 4.255, 10.413], [1.829, 3.612, 6.956], [2.811, 0.407, 0.626], [8.531, 8.306, 10.214]]}}, "run_times": ["melt and quench on the learned potential PET-MAD-S 1.6, 6 runs (96 to 101 atoms): 3,351 to 4,782 s each on 4 vCPUs (AMD EPYC, Intel Xeon).", "r²SCAN+rVV10 relaxation in VASP, 6 runs (96 to 101 atoms): 247 to 901 s each on 16 vCPUs (AMD EPYC, Intel Xeon).", "r²SCAN response to a field in VASP, 4 runs (96 to 101 atoms): 676 to 1,001 s each on 16 vCPUs (AMD EPYC, Intel Xeon).", "r²SCAN response to a field in VASP (again, by damped steps, as the Born charges had missed their sum rule) (101 atoms): 886 s on 16 vCPUs (Intel Xeon).", "r²SCAN+rVV10 force constants in VASP, 4 runs (96 to 101 atoms): 433 to 612 s each on 16 vCPUs (AMD EPYC, Intel Xeon).", "r²SCAN+rVV10 elastic constants in VASP, 6 runs (96 to 101 atoms): 589 to 1,099 s each on 16 vCPUs (AMD EPYC, Intel Xeon).", "HSE06 levels in VASP, 4 runs (96 to 101 atoms): 105 to 162 s each on 16 vCPUs (AMD EPYC, Intel Xeon).", "r²SCAN optical spectrum in VASP, 4 runs (96 to 101 atoms): 354 to 753 s each on 16 vCPUs (AMD EPYC, Intel Xeon)."]}